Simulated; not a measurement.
{"formula": "BaMgS2", "space_group": "P4/nmm", "property": "orbital make-up of the electronic states", "method": {"name": "r²SCAN+rVV10, with Löwdin's projections of the states", "program": "our DFT code", "known_error": "In our tests on 61 crystals, our DFT code and VASP agreed within 0.05 eV on a centre and 1 point on a share nine times in ten, but another choice of orbitals often changes a share by 10 to 60% of itself, and typically moves a centre by 0.1 eV, or by 0.3 for an early metal's d and 0.7 for a metal's p."}, "notes": ["Our DFT code projects the states on free atoms' orbitals, made orthogonal by Löwdin's method, and our own script averages over energy, so counts and shares are approximate.", "A shell's centre is the mean energy of the middle 80% of its filled states, over all its element's atoms, and its marks are the means around their 10% and 90% points. Its count includes its share of the bonds, so a formally empty shell has one too.", "Energies are from the valence-band top, and states are counted down to −17 eV. A shell may have gaps between its marks, so its centre is a mean and needn't be a level. Weight in a distant band can pull a mark far out, and the centre too.", "The shares of the highest filled and the lowest empty state are means over any states that are degenerate with them. Those within 0.3 eV can differ, since a flatter band nearby can outweigh that state.", "The rest of the states lies in shells that aren't named, such as most elements' outer s, or in no orbital, as between the atoms. Most metals' empty p shells aren't projected on, so their neighbours' counts and shares take in part of that weight.", "The empty d shell of Ba is projected on for the shares, and not for the counts.", "The d shell of Ba is wide enough to take in part of the neighbours' states, so its weight in the filled states can be too high.", "These states are calculated without spin–orbit coupling, which would split Ba 5p.", "The remaining notes are on the crystal's structure and ground state.", "The gap in r²SCAN+rVV10 is typically 20 to 30% too narrow, by our tests."], "structure": {"origin_choice": 2, "cell": {"a": 4.725, "c": 9.09}, "sites": [["Ba", "2c", 0.25, 0.25, 0.31], ["Mg", "2c", 0.25, 0.25, 0.9104], ["S", "2a", 0.75, 0.25, 0], ["S", "2c", 0.25, 0.25, 0.6463]], "relaxed_in": "r²SCAN+rVV10", "starting_structure": "a calculated one from the Open Quantum Materials Database"}, "values": {"filled_shells": {"Ba 5p": {"electrons_per_atom": 6.0, "centre_eV": -12.65, "lower_mark_eV": -13.1, "upper_mark_eV": -11.7}, "S 3p": {"electrons_per_atom": 5.5, "centre_eV": -1.91, "lower_mark_eV": -3.8, "upper_mark_eV": -0.8}}, "shares_within_0.3_eV_of_the_valence_band_top_percent": {"S 3p": 98, "the rest": 2}, "shares_within_0.3_eV_of_the_conduction_band_bottom_percent": {"Ba 5d": 92, "S 3p": 2, "the rest": 6}, "shares_of_the_highest_filled_state_percent": {"S 3p": 98, "the rest": 1}, "shares_of_the_lowest_empty_state_percent": {"Ba 5d": 96, "the rest": 4}}, "ground_state": {"method": "r²SCAN+rVV10", "program": "our DFT code", "energy_above_hull_meV_per_atom": 54, "magnetic_order": "none"}, "notes_on_the_results": {"notes": ["The highest energy at which Ba 5p holds most of the states is −12.24 eV, with no empty range between that and the next filled states.", "The remaining notes are on the crystal's structure and ground state.", "Another structure of this formula, one from OQMD in space group Pmmn, lies 36 meV per atom below the crystal."]}, "run_times": {"this_property": ["Our DFT code, r²SCAN+rVV10 single point with density of states, 2 runs (8 atoms, 108 k-points, 864-point k-mesh for the density of states): 13 s each on 16 vCPUs (Intel Xeon).", "Of these, the runs added for the analysis of the shells (methods run: r²SCAN+rVV10) used 3.5 vCPU-minutes.", "Of these, the runs added for the analysis of the band edges (methods run: r²SCAN+rVV10) used 3.5 vCPU-minutes.", "A calculation may also rest on runs that weren't added for it."]}}